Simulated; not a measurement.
{"formula": "Sr2WO5", "space_group": "Pnma", "property": "quasiparticle band gap", "method": {"name": "G₀W₀ from r²SCAN, without phonons or spin–orbit coupling, but for the values that name the coupling", "program": "dft", "known_error": "In our tests on 47 oxides of early transition metals, G₀W₀ from r²SCAN was nearly always too wide: by 0.3 eV on average against ten band gaps, and by 1.2 against 37 edges of absorption. With Ti, V or Cr that is probably partly because our basis is incomplete."}, "notes": ["For the gap with spin–orbit coupling, each band edge is moved as the coupling moves it in r²SCAN.", "Excitons absorb light below this gap: by some tens of meV in a covalent semiconductor, by up to several tenths of an eV in an oxide, and by 1 to 4 eV where molecular ions or separate groups, such as NO₂⁻ or VO₄³⁻, hold them.", "The DFT code gives the quasiparticle levels, and our own scripts extrapolate them in plane waves and k-points and interpolate them onto a denser mesh of k-points.", "Coordinates of k are in the reciprocal axes of the conventional cell.", "The remaining notes are on the crystal's structure and ground state.", "A real form can lie above another if it is made at high pressure or temperature. DFT can also misrank two forms, as r²SCAN puts rutile above anatase, and hcp Co above bcc."], "caution": "Some of these results are doubtful; see the notes after them.", "structure": {"cell": {"a": 7.21, "b": 5.548, "c": 10.946}, "sites": [["Sr", "4c", 0.021, 0.25, 0.2166], ["Sr", "4c", 0.3173, 0.25, 0.9149], ["W", "4c", 0.3124, 0.25, 0.5644], ["O", "4a", 0, 0, 0], ["O", "4c", 0.227, 0.25, 0.3955], ["O", "4c", 0.4594, 0.25, 0.7042], ["O", "8d", 0.1605, 0.002, 0.61]], "relaxed_in": "r²SCAN", "starting_structure": "a calculated one from the Materials Project"}, "values": {"band_gap_eV": 4.9, "gap_type": "direct, or nearly so", "valence_top_at": "zone-boundary point k = (0.5, 0, 0.5)", "conduction_bottom_at": "zone-boundary point k = (0.5, 0, 0.5)", "least_direct_gap_eV": 4.9, "numerical_error_eV": 0.07, "quasiparticle_weight_at_valence_top": 0.76, "quasiparticle_weight_at_conduction_bottom": 0.8, "gap_between_the_same_states_in_r²SCAN_eV": 3.34, "gap_between_the_same_states_with_bare_exchange_eV": 13.1, "band_gap_with_spin_orbit_eV": 4.86, "gap_type_with_spin_orbit": "indirect, but nearly direct", "conduction_bottom_with_spin_orbit_at": "Γ", "least_direct_gap_with_spin_orbit_eV": 4.87}, "measured": ["Measured on Sr2WO5 (Pna21): band gap 4.0 eV (powder, UV-vis diffuse reflectance)."], "ground_state": {"method": "r²SCAN", "program": "dft", "energy_above_hull_meV_per_atom": 13, "band_gap_eV": 3.34, "band_gap_with_spin_orbit_eV": 3.3, "magnetic_order": "none"}, "notes_on_the_results": {"notes": ["Other k-points, in another valley or along a flat band, lie so near an edge in energy that whether the gap is direct is too close to tell. Taken at face value, the valence band is 0.03 eV lower at the zone-boundary point k = (0.5, 0, 0) than at the zone-boundary point k = (0.5, 0, 0.5), and the conduction band is about as high at Γ as at the zone-boundary point k = (0.5, 0, 0.5).", "In r²SCAN the conduction-band bottom is at Γ, where G₀W₀'s band is too near its own bottom to tell which is lower.", "On 16 k-points, with the screening and the empty bands cut off at 100 eV, G₀W₀'s gap is an unconverged 4.73 eV. Extrapolating the mesh, from 8 and 16 points, changes that by 0.00 eV. Extrapolating the basis, by runs with harder PAW files and cutoffs of up to 260 eV on a coarser mesh, and by a remainder that is fitted to higher cutoffs in small cells, changes it by +0.16 eV. The numerical error is about ±0.07 eV, mostly from the basis.", "The remaining notes are on the crystal's structure and ground state.", "The crystal lies 13 meV per atom above another structure of this formula, one from our own calculations in space group C2/m."]}, "run_times": {"this_property": ["G₀W₀@r²SCAN quasiparticle energies with their ground state, 3 runs (32 atoms): from 39 s (8 k-points, 1,122 bands, 100 eV screening cutoff) to 71 s (16 k-points, 1,122 bands, 100 eV screening cutoff) on 16 vCPUs (AMD EPYC), summing to 2.9 min.", "G₀W₀@r²SCAN quasiparticle energies with their ground state, 2 runs (32 atoms, 2 k-points): 33 s (1,122 bands, 100 eV screening cutoff) and 65 s (1,226 bands, 105 eV screening cutoff) on 4 vCPUs (AMD EPYC).", "G₀W₀@r²SCAN quasiparticle energies with their ground state (32 atoms, 2 k-points, 4,324 bands, 260 eV screening cutoff): 2.3 min on 60 vCPUs (Intel Xeon).", "r²SCAN single point with band energies (32 atoms, 24 k-points, bands at 2 k-points): 20 s on 4 vCPUs (AMD EPYC).", "r²SCAN+SOC single point with band energies (32 atoms, 24 k-points, with a search for the band edges over many further k-points): 40 s on 16 vCPUs (AMD EPYC).", "Together these used 3.4 vCPU-hours."]}}